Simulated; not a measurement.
{"formula": "CoGa2O4", "space_group": "Imma", "property": "relaxed structure and ground state", "method": {"name": "LDA", "program": "dft", "in_general": "The crystal is relaxed with density functional theory in a plane-wave PAW code, using LDA, the local density approximation, with spin. DFT starts from a learned potential's guess (PET-MAD or PET-OMat) where that lies near the starting structure, and from the starting structure too where the guess goes far. A few collinear magnetic orders are tried wherever a moment survives, and the relaxation keeps the starting symmetry unless such an order lowers it. All this is at 0 K, for perfectly ordered crystals, without zero-point energy, spin–orbit coupling, a Hubbard U or long-range dispersion forces.", "caveats": ["The ground state's runs didn't search the filling of the open d or f shell, so a state of lower energy, perhaps with a gap, may have been missed.", "Its PAW files were made for PBE, and in tests two programs' LDA formation energies typically differed by 0.01 eV per atom, and by 0.02 in oxides.", "The real crystal is a cubic spinel with somewhat over half its Co on octahedral sites, mixed with Ga, and the rest on tetrahedral ones. This is an ordered model with all of it on octahedral sites, in Imma, whose a and b axes lie at 45° to the cube's."]}, "values": {"volume_Å3_per_atom": 9.81, "density_g_per_cm3": 6.35, "formation_energy_eV_per_atom": -1.776, "band_gap_eV": 0.0, "magnetic_order": "antiferromagnetic", "net_spin_moment_μB_per_formula_unit": 0.0, "largest_atomic_spin_moment_μB": 2.39}, "structure": {"cell": {"a": 5.601, "b": 5.905, "c": 8.303}, "sites": [["Co", "4c", 0.25, 0.25, 0.25], ["Ga", "4a", 0, 0, 0], ["Ga", "4e", 0, 0.25, 0.6348], ["O", "8h", 0, 0.004, 0.235], ["O", "8i", 0.2368, 0.25, 1.0028]], "relaxed_in": "LDA", "starting_structure": "a calculated one from the Alexandria database", "before_relaxation": {"space_group": "Imma", "cell": {"a": 5.86, "b": 6.003, "c": 8.452}, "sites": [["Co", "4c", 0.25, 0.25, 0.25], ["Ga", "4a", 0, 0, 0], ["Ga", "4e", 0, 0.25, 0.6348], ["O", "8h", 0, 0.0065, 0.2361], ["O", "8i", 0.2352, 0.25, 0.9984]]}}, "notes_on_the_results": {"notes": ["Relaxed CoGa₂O₄: space group Imma, 14 atoms in the primitive cell, 9.81 Å³ per atom, 6.35 g/cm³", "Neighbours: Co has 6 O (4 at 2.02 and 2 at 2.05 Å) [CoO₆ octahedron, angles 85 to 95°]. Ga1 has 6 O (2 at 1.95 and 4 at 1.98 Å) [GaO₆ octahedron, angles 84 to 96°]. Ga2 has 4 O (2 at 1.85 and 2 at 1.87 Å) [GaO₄ tetrahedron, angles 104 to 111°]. O1 has 2 Ga at 1.85 and 1.95 Å and 2 Co at 2.02 Å. O2 has 3 Ga (1 at 1.87 and 2 at 1.98 Å) and 1 Co at 2.05 Å. The shortest Co–Co distance is 2.80 Å, Co–Ga 2.91 Å and Ga–Ga 2.95 Å.", "Formation energy: −1.776 eV per atom, from ferromagnetic hcp Co (space group P6_3/mmc), α-Ga (space group Cmce) and O₂ molecules.", "Magnetism: antiferromagnetic, with no net moment. Spins are parallel out to 2.80 Å, and opposed in all of the Co–Co pairs at 5.09 Å and in none at 5.60 Å. The spins form alternating (001) layers, 4.2 Å apart. The moments within atomic spheres, whose radii are about 0.4 of each atom's shortest bond and so grow with it, are Co ±2.39, O1 ±0.12, O2 ±0.04 μB.", "This is the lowest state found from nine collinear starts. On the structure relaxed from parallel spins, rougher runs with fewer k-points give the states these energies in meV per Co, by the share of Co–Co pairs that are opposed: this order (none at 2.80 Å, all at 5.09 Å and none at 5.90 Å), −19.1; none at 2.80 Å, half at 5.09 Å and all at 5.90 Å, −16.7; parallel, 0; half at 2.80 Å, half at 5.09 Å and all at 5.90 Å, +29; all at 2.80 Å, none at 5.09 Å and none at 5.90 Å, +135. With the full k-points, and relaxed only where that promised a gain, this state lies 19.4 meV per Co below parallel spins. Relaxing this order promised next to no gain, so its structure is the one to which the parallel start relaxed. The list leaves out further states, from +36 up.", "Band gap (LDA): none, so it is a metal. The density of states at the Fermi level, averaged over about 0.1 eV, is 0.67 per eV per atom."]}, "run_times": {"this_calculation": ["The learned potential PET-OMat, first guess at the structure, which DFT may not use (14 atoms): 7 s on 4 vCPUs (AMD EPYC).", "LDA single point, 11 runs: from 3 s (14 atoms, 5×5×5 k-mesh, light settings) to 16 s (14 atoms, 192 k-points, spin-polarised, light settings) on 4 vCPUs (AMD EPYC), summing to 2.1 min.", "LDA single point, 6 runs (spin-polarised): from 6 s to 48 s (both of those: 28 atoms, 96 k-points, light settings) on 16 vCPUs, summing to 2.4 min.", "LDA relaxation, 2 runs (14 atoms, 300 k-points): 33 s (spin-polarised, 6 steps) and 33 s (9 steps) on 16 vCPUs.", "LDA single point with band energies (28 atoms, 336 k-points, bands at 170 k-points, spin-polarised): 66 s on 16 vCPUs (AMD EPYC).", "Together these used 83 vCPU-minutes."]}}